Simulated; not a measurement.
{"formula": "CsRbFe2Se4", "space_group": "C2", "property": "refractive index and optical absorption", "method": {"name": "r²SCAN+rVV10 by independent particles, moved to HSE06's gap, without excitons, local fields, phonons or spin–orbit coupling", "program": "dft", "known_error": "We have no test on magnets, and in our tests on 54 other crystals with direct gaps over 1.2 eV, it missed the refractive index measured below the gap by 3% on average."}, "notes": ["In a magnet one shift for all transitions is crude, and those within an ion's own shell, which colour many such crystals, are missing.", "HSE06 can open a false gap in a magnetic chalcogenide, pnictide or intermetallic compound of V, Cr, Fe, Co or Ni that is really a metal, or make a real gap far too wide: in one of our tests three times the measured one.", "The onsets share the error of HSE06's gap. In our tests on 44 magnetic insulators of 3d metals, HSE06 missed the measured gap, mostly an edge of absorption, by 0.7 eV on average, and was usually too wide.", "Coordinates of k are in the reciprocal axes of the conventional cell.", "The remaining notes are on the crystal's structure and ground state.", "Without a U, the gap in r²SCAN+rVV10 of a compound with moments on an open d shell can be several times too narrow.", "r²SCAN+rVV10 can choose the wrong magnetic order, or give one to a crystal that really has none."], "structure": {"cell": {"a": 7.516, "b": 12.268, "c": 5.718, "beta": 112.31}, "sites": [["Cs", "2a", 0, 0, 0], ["Rb", "2b", 0, 0.7161, 0.5], ["Fe", "2a", 0, 0.357, 0], ["Fe", "2b", 0, 0.3534, 0.5], ["Se", "4c", 0.1881, 0.4646, 0.3468], ["Se", "4c", 0.1944, 0.2484, 0.8495]], "relaxed_in": "r²SCAN+rVV10", "starting_structure": "a calculated one from the Open Quantum Materials Database"}, "values": {"refractive_index_at_long_wavelengths": 2.32, "electronic_permittivity": 5.4, "refractive_index_at_589_nm": 2.65, "refractive_index_at_589_nm_by_polarisation": {"along b": 2.48, "nearly perpendicular to the bc plane": 2.55, "at 7° from c": 2.9}, "birefringence_at_long_wavelengths": 0.264, "birefringence_at_589_nm": 0.424, "abbe_number": null, "onset_of_direct_absorption_at_1_per_μm_eV": 2.37, "onset_above_band_gap_eV": 0.29, "onset_of_direct_absorption_at_10_per_μm_eV": 2.73, "direct_absorption_at_589_nm_per_μm": 0, "efficiency_of_an_ideal_solar_cell_0.5_μm_thick_by_direct_absorption_percent": 12.7}, "ground_state": {"method": "r²SCAN+rVV10", "program": "dft", "energy_above_hull_meV_per_atom": 4, "magnetic_order": "ferrimagnetic"}, "notes_on_the_results": {"notes": ["Every transition is moved up by 1.04 eV, which makes the least direct gap 2.35 eV, as in HSE06. The band gap in HSE06 is 2.08 eV, and without phonons nothing is absorbed between the two.", "The transition across r²SCAN+rVV10's least direct gap, at the zone-boundary point k = (0, 0, 0.5), is weak: its Kane energy 2|p|²/m is 0.28 eV, as a mean over polarisations. The first transition at that point whose mean Kane energy is 1 eV or more lies 1.71 eV higher.", "Some polarisation reaches 1 per μm at 2.35 eV, and at 2.60 eV all of them do, a spread of 0.25 eV. The first polarisation lies at 14° from a and the last along b, 90° apart.", "Up to 9 eV, the mean ε₂, smoothed by 0.1 eV, has peaks of 8.3 at 3.0 eV, 3.9 at 5.0 eV and 4.8 at 7.5 eV.", "The mean index rises by 0.4953 from 656 to 486 nm, for an Abbe number of 3.3, which doesn't count, since the crystal absorbs at or near those wavelengths.", "Sunlight (AM1.5G) offers 12.8 mA/cm² above the band gap of 2.08 eV, of which a film 500 nm thick on a mirror, with no reflection at its front, absorbs 7.8 by direct transitions. With only the radiative loss of a perfect absorber with that gap, a film's efficiency would be 12.7%.", "The remaining notes are on the crystal's structure and ground state.", "Its opposed Fe moments are equal, as in an antiferromagnet, and it counts as ferrimagnetic only because no symmetry relates their sites."]}, "run_times": {"this_property": ["HSE06 single point with band energies (8 atoms, 30 k-points, bands at 5 k-points, spin-polarised): 35 s on 16 vCPUs (Intel Xeon).", "r²SCAN+rVV10 single point with independent-particle optics (8 atoms, 150 k-points, 75-point k-mesh for the optics, 111 bands, k·p interpolation between the k-points, spin-polarised): 95 s on 16 vCPUs (Intel Xeon).", "r²SCAN+rVV10 single point with independent-particle optics (8 atoms, 150 k-points, 1 k-point for the optics, 24 empty bands, spin-polarised): 50 s on 16 vCPUs (Intel Xeon).", "Together these used 48 vCPU-minutes."]}}